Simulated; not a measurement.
{"formula": "Ti2Ir3Zn2", "space_group": "C2/m", "property": "electric field gradients and quadrupole couplings", "method": {"name": "r²SCAN", "program": "dft", "known_error": "These runs use's own PAW data, which differ from the ground state's."}, "notes": ["The gradients are for atoms at rest. Vzz is the tensor's principal value of largest size. A coupling is the size of eQVzz/h, for the isotope's tabulated quadrupole moment Q (Stone, IAEA, INDC(NDS)-0833, 2021). A site's number counts its element's sites in the structure's order.", "Spin–orbit coupling is left out, which can move the gradients at and beside Ir. In our tests it moved some heavy elements' by next to nothing, and Bi's in Bi₂Se₃ by over half."], "caution": "Some of these results are doubtful; see the notes after them.", "structure": {"cell": {"a": 7.512, "b": 4.371, "c": 7.233, "beta": 118.98}, "sites": [["Ti", "4i", 0.2591, 0, 0.8402], ["Ir", "2a", 0, 0, 0], ["Ir", "4i", 0.4514, 0, 0.2515], ["Zn", "4i", 0.1869, 0, 0.4058]], "relaxed_in": "r²SCAN", "starting_structure": "a calculated one from the Alexandria database"}, "values": {"sites": {"Ti": {"Vzz_1e21_V_per_m2": 3.94, "asymmetry": 0.12, "isotope": "49Ti", "quadrupole_coupling_size_MHz": 23.6, "highest_NQR_line_MHz": 5.04}, "Ir1": {"Vzz_1e21_V_per_m2": -13.2, "asymmetry": 0.34, "Vzz_axis": "at 16° to its shortest bond (to Zn)", "isotope": "191Ir", "quadrupole_coupling_size_MHz": 261, "highest_NQR_line_MHz": 133}, "Ir2": {"Vzz_1e21_V_per_m2": 14.8, "asymmetry": 0.29, "Vzz_axis": "along c", "isotope": "191Ir", "quadrupole_coupling_size_MHz": 292, "highest_NQR_line_MHz": 148}, "Zn": {"Vzz_1e21_V_per_m2": -5.62, "asymmetry": 0.79, "isotope": "67Zn", "quadrupole_coupling_size_MHz": 16.6, "highest_NQR_line_MHz": 4.54}}}, "ground_state": {"method": "r²SCAN", "program": "dft", "energy_above_hull_meV_per_atom": 95, "magnetic_order": "none"}, "notes_on_the_results": {"notes": ["By Löwdin's projections in the DFT code, Ir1's d orbitals hold 8.11 electrons, and dxy + dx²−y² − (dxz + dyz)/2 − dz² is −0.10, with z along the axis of Vzz; Ir2's d orbitals hold 8.20 electrons, and dxy + dx²−y² − (dxz + dyz)/2 − dz² is −0.01, with z along the axis of Vzz. These counts move charge from anions to cations, so they compare only between sites with like neighbours, and to about 0.03 electron. A positive imbalance makes Vzz more positive, but uneven p orbitals, which aren't counted, often outweigh it.", "The gradient at Ir1 and Ir2 is less sure than the known error says.", "At Ti and Zn, a coarser mesh of k-points may change the gradient by up to a quarter, or by 0.04 × 10²¹ V/m² where it is small."]}, "run_times": {"this_property": ["r²SCAN single point with electric field gradients (7 atoms, 3,971 k-points): 32 s on 16 vCPUs (Intel Xeon).", "r²SCAN single point with electric field gradients on a coarser k-mesh as a check (7 atoms, 1,875 k-points): 85 s on 4 vCPUs (Intel Xeon).", "r²SCAN single point (7 atoms, 960 k-points): 30 s on 16 vCPUs (Intel Xeon).", "Together these used 22 vCPU-minutes."]}}